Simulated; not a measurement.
{"formula": "TaCoAl", "space_group": "Cmcm", "property": "magnetocrystalline anisotropy and orbital moments", "method": {"name": "r²SCAN with spin–orbit coupling, in the projected form, by second variation, summed by tetrahedra", "program": "dft", "known_error": "On 20 ferromagnetic metals in our tests, given their measured structures and orders, it had the measured easy direction for 16 and the anisotropy constant within a factor of two for 10, but another order can reverse its sign. r²SCAN has no unique form for spins that can tilt. On 60 random magnets with small cells, in the DFT code but with smearing, older PAW data and coarser k-meshes, the spin–orbit part in its multicollinear form, which we trust less, differed from the projected form's by a median of 21%, and had the other sign for 6. In the projected form, second variation came within 10% of self-consistent runs for 56 of the 58 of those that had both."}, "notes": ["With so heavy an element, second variation can be a third off a self-consistent result.", "The anisotropy is for 0 K, and includes the dipolar energy. We haven't tested the orbital moments against measurements.", "The remaining notes are on the crystal's structure and ground state.", "r²SCAN puts the magnetic metals Cr, Fe and Co too low in energy beside many of their compounds, so one that has been made can seem unstable, most of all where that element is among its competing phases.", "r²SCAN can give a metal moments that are too large, or that the real one lacks, and can choose the wrong order."], "structure": {"cell": {"a": 4.043, "b": 10.242, "c": 4.123}, "sites": [["Ta", "4c", 0, 0.0984, 0.25], ["Co", "4c", 0, 0.7538, 0.25], ["Al", "4c", 0, 0.3991, 0.25]], "relaxed_in": "r²SCAN", "starting_structure": "a calculated one from the Alexandria database"}, "values": {"anisotropy_constant_MJ_per_m3": 0.31, "anisotropy_energy_meV_per_magnetic_atom": 0.082, "easy_axis": "b", "hard_axis": "a", "direction_is_clear_of_the_k_point_error": true, "orbital_moments_μB": {"spins along b": {"Ta": 0.017, "Co": 0.058}, "spins along c": {"Ta": 0.009, "Co": 0.049}}}, "ground_state": {"method": "r²SCAN", "program": "dft", "energy_above_hull_meV_per_atom": 125, "magnetic_order": "antiferromagnetic"}, "notes_on_the_results": {"notes": ["In the calculated order, spins are parallel out to 4.12 Å, and opposed in all of the Co–Co pairs at 5.45 Å and in all at 5.51 Å. The real crystal's pattern can be another.", "Spin–orbit coupling is added to the collinear state by second variation. In r²SCAN the spin moments within atomic spheres are Co ±1.15 μB.", "The easiest direction is b. Spins along c cost 0.082 meV per magnetic atom more, and along a, the hardest, 0.287. The barrier between the first two is K = 0.309 MJ/m³, to within about 0.051 from the k-points and how they are summed.", "In meV per magnetic atom, the energy along c less that along b is made of +0.074 from spin–orbit coupling in second variation with smearing, +0.024 from removing the smearing and −0.015 from the dipolar fields between the atoms (without a sample's shape). Half the change in each element's spin–orbit energy is Ta −0.021, Co +0.082, Al +0.005. That splits what two elements cause together equally between them, and would add up to the first part if second order were exact.", "Orbital moments are means over a site's atoms, projected on orthogonalised (Löwdin) atomic orbitals, in second variation, and positive where parallel to the atom's spin.", "The dipolar part is summed over the spin density of the run without spin–orbit coupling. It leaves out each atom's field on itself, taking an atom to be all the points that lie nearest to it.", "In its projected form, r²SCAN sees the spin density only along the direction that is being tested, so a tilt of the spins away from that direction has no exchange field.", "The finest k-mesh has 8,748 points. The directions' energies are summed on it by tetrahedra, which have no smearing but converge more slowly with the k-mesh. The density, the spin and orbital moments and the elements' shares have a Gaussian smearing of 0.1 eV. The PAW data and the cutoff, of 561 eV, are the defaults of the DFT code."]}, "run_times": {"this_property": ["r²SCAN single point (12 atoms, 324 k-points, spin-polarised): 40 s on 4 vCPUs (Intel Xeon).", "NumPy and SciPy, dipolar sum over the spin density: 5 s on 4 vCPUs (Intel Xeon).", "r²SCAN single point with force-theorem magnetic anisotropy, continued from the converged state, 2 runs (12 atoms, 324 k-points, spin-polarised): 11 min (2,592-point k-mesh for the non-self-consistent bands) and 22 min (8,748-point k-mesh for the non-self-consistent bands) on 4 vCPUs (Intel Xeon).", "Together these used 2.3 vCPU-hours."]}}